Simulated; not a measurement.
{"formula": "BaAuSbTe3", "space_group": "P2_1/m", "property": "surface energy and band edges", "of": {"face": "(1 1 -1)", "termination": "2 Te, with Au at 0.81 Å beneath it as cut"}, "method": {"name": "r²SCAN+rVV10 on a slab, with HSE06 for the band edges that are marked so", "program": "dft", "known_error": "In our tests on ten faces, ionisation energies were on average 0.4 eV off in HSE06 and 0.8 in r²SCAN, and up to 1.1 and 1.7 too low (MgO), and seven faces' affinities 0.3 and 0.4 eV off on average, and up to 0.9 and 1.2; the surface energy is untested."}, "notes": ["The cut parts a slightly buckled plane of atoms, and a face that ends in the whole plane can have very different values.", "The cut breaks 5.8 Ba–Te (3.47 to 3.55 Å), 3.9 Au–Te (2.88 to 2.89 Å) and 3.9 Sb–Te (3.06 to 3.09 Å) bonds per nm², besides 1.0 Au–Au (2.88 Å) contacts, for the two new faces together.", "The slab is bare and stoichiometric. A learned potential (PET-OMat) chose its cut and starting positions, from which r²SCAN+rVV10 relaxed it, with its middle held. A reconstruction may have been missed.", "The remaining notes are on the crystal's structure and ground state.", "The ground state's two gaps alone don't show whether spin–orbit coupling has inverted the bands.", "Without spin–orbit coupling, a narrow gap in r²SCAN+rVV10 of a compound of Sb, Te, Hg or Tl can be too wide as well as too narrow.", "With spin–orbit coupling a gap in r²SCAN+rVV10 is usually too narrow, unless the bands are inverted, so it needn't be nearer the real one than the gap without."], "caution": "Some of these results are doubtful; see the notes after them.", "values": {"surface_energy_J_per_m2": 0.4, "ionisation_energy_eV": 4.63, "electron_affinity_eV": 4.15, "ionisation_energy_hse06_eV": 4.86, "electron_affinity_hse06_eV": 4.07, "gap_at_face_eV": 0.47, "tensile_surface_stress_averaged_over_directions_N_per_m": 0.2, "outer_atoms_move_out_from_slab_middle_A": {"Te": {"least": 0.07, "greatest": 0.54}}}, "structure": {"cell": {"a": 9.136, "b": 4.484, "c": 9.882, "beta": 102.77}, "sites": [["Ba", "2e", 0.177, 0.25, 0.2611], ["Au", "2e", 0.0686, 0.25, 0.5811], ["Sb", "2e", 0.6643, 0.25, 0.1428], ["Te", "2e", 0.114, 0.25, 0.8793], ["Te", "2e", 0.5605, 0.25, 0.8323], ["Te", "2e", 0.7489, 0.25, 0.4644]], "relaxed_in": "r²SCAN+rVV10", "starting_structure": "a calculated one from the Alexandria database", "slab": {"atoms": 60, "thickness_A": 19.2, "surface_cell": {"a": 10.18, "b": 10.85, "gamma": 111.3}}}, "ground_state": {"method": "r²SCAN+rVV10", "program": "dft", "energy_above_hull_meV_per_atom": 65, "magnetic_order": "none"}, "notes_on_the_results": {"notes": ["Relaxing forms new Au–Te bonds of 3.00 Å in place of severed ones.", "It moves Au atoms by up to 2.2 Å, so the values are of a face that has rearranged, and may no longer end as it was cut.", "The values leave out spin–orbit coupling, which takes the crystal's gap from 0.47 to 0.32 eV, and can move both band edges. If it inverts the bands, the real face may have states that cross the gap.", "Another cut of this face gives 0.41 J/m²."]}, "run_times": {"this_property": ["The learned potential PET-OMat, first guess at the structure, which DFT may not use (12 atoms): 11 s on 4 vCPUs (AMD EPYC).", "The learned potential PET-OMat, screening and relaxations of candidate slabs, 3 runs (at most 128 atoms): from 55 s (1 face) to 4.7 min (15 faces) on 16 vCPUs, summing to 6.6 min.", "r²SCAN+rVV10 relaxation in a fixed cell, 8 runs (cell with vacuum): from 29 s (36 atoms, 15 k-points, 5 steps) to 11 min (60 atoms, 9 k-points, 21 steps) on 16 vCPUs, summing to 18 min.", "r²SCAN+rVV10 single point, 14 runs: from 9 s (12 atoms, 112 k-points) to 93 s (60 atoms, 9 k-points, cell with vacuum) on 16 vCPUs, summing to 6.3 min.", "r²SCAN+rVV10 single point (24 atoms, 8 k-points, cell with vacuum): 14 s on 4 vCPUs (AMD EPYC).", "r²SCAN+rVV10 single point with band energies, 4 runs (cell with vacuum): from 38 s (36 atoms, 28 k-points, bands at 21 k-points) to 7.5 min (60 atoms, 9 k-points, bands at 14 k-points) on 16 vCPUs, summing to 16 min.", "r²SCAN+rVV10 single point with band energies, 2 runs (12 atoms, 48 k-points, bands at 1 k-point): 8 to 9 s each on 4 vCPUs (AMD EPYC).", "HSE06 single point with band energies (12 atoms, 48 k-points, bands at 2 k-points): 24 s on 32 vCPUs (AMD EPYC).", "HSE06 single point, 4 runs (cell with vacuum): from 83 s (24 atoms, 8 k-points) to 3.8 min (36 atoms, 4 k-points) on 16 vCPUs (Intel Xeon), summing to 10 min.", "Together these used 15 vCPU-hours.", "These runs were for 4 cuts of its faces together."]}}